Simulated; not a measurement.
{"material": "amorphous As₁₉Ge₆Se₇₅", "family": "infrared chalcogenide glasses", "design": {"base": "Se", "second": "As", "second_percent": 19, "third": "Ge", "third_percent": 6, "fourth": null, "fourth_percent": 0}, "nominal_atomic_percent": {"As": 19.0, "Ge": 6.0, "Se": 75.0}, "method": "One cell of this glass, which learned potentials quenched from the melt and DFT then relaxed. One cell's values scatter about the glass's. The melts were cooled under a load, which was chosen to bring six trial glasses near their measured densities. So fast a quench leaves more disorder than a real glass has, and the composition may really crystallise or unmix. VASP then calculated the cells in r²SCAN+rVV10 at one k-point, without spin. A cell counts as relaxed if no force is over 0.15 eV/Å. A learned potential proposes how the ions follow a strain or a field, and directions in which it slides are pinned. That can leave one cell's modulus a fifth too high. The moduli are Voigt's averages, an upper bound. Neighbours are counted within 0.4 Å of the sum of their covalent radii but not across four-membered rings, and their means are over the atoms. The mean bond length averages each kind of bond's median. The formation energy is from the elements' crystals and molecules, whose runs had their own cutoff and k-meshes, with no correction. The electrons' responses are plain r²SCAN's. The spectrum is of independent electrons on a finer mesh, with the empty bands raised by HSE06's shift. Tauc's line is fitted where α is 100,000 to 400,000 per cm. The index is at 1550 nm, from that spectrum alone. The index leaves out the defects' absorption, below the Tauc gap or under 0.25 eV in r²SCAN. A nearly gapless cell's index can be a fifth from the others'.", "check_against_measurements": {"summary": "Against measurements on chalcogenide films and glasses, this method's mean error, and its root-mean-square error in a change, were: density 3% low and 4% (32 cases, and 1 with no value); Young's modulus 14% low and 20% (32 cases); index 7% high and 11% (18 cases); dielectric constant κ 4% high and 24% (8 cases, and 2 with no value); Tauc gap 22% low and 29% (27 cases). Over amorphous materials of all sorts, they were 1% high and 2% for 50 bond lengths, and 1% high and 13% for 53 coordination numbers. Between like materials the Tauc gap did no better than predicting no change. There were too few cases to judge dielectric constant κ. No formation energy or thermal conductivity was compared.", "properties": {"density": {"bar": "met", "least_change_taken_as_resolved": "10%"}, "Young's modulus": {"bar": "missed, with an error in a change of 20%, against a bar of 13% and 44% for predicting no change", "least_change_taken_as_resolved": "22%"}, "refractive index": {"bar": "missed, with an error in a change of 11%, against a bar of 3.5% and 22% for predicting no change", "least_change_taken_as_resolved": "13%"}, "mean bond length": {"bar": "missed, with an error in a change of 2.7% among films, against a bar of 2% and 22% for predicting no change", "least_change_taken_as_resolved": "4%"}, "mean coordination number": {"bar": "missed, with an error in a change of 13% (15% among films), against a bar of 10% and 69% for predicting no change", "least_change_taken_as_resolved": "17%"}}, "failed": {"Tauc gap, between like materials": "an error in a change of 29%, against a bar of 9% and 24% for predicting no change"}}, "atoms_in_the_cell": {"As": 20, "Ge": 6, "Se": 77}, "density_g_per_cm3": 4.298, "youngs_modulus_gpa": 11.388, "mean_coordination": 2.33, "mean_bond_length_angstrom": 2.398, "formation_energy_ev_per_atom": -0.021, "static_dielectric_constant": 10.648, "refractive_index": 2.71, "tauc_gap_ev": 1.522, "bulk_modulus_gpa": 10.019, "shear_modulus_gpa": 4.345, "electronic_dielectric_constant": 7.216, "hse06_gap_between_levels_at_gamma_ev": 1.54, "failures": [], "structure_from_the_learned_potential": {"cubic_cell_side_angstrom": 14.577, "positions_angstrom": {"As": [[14.492, 12.254, 9.858], [0.231, 2.568, 4.628], [13.382, 1.342, 11.714], [12.659, 6.417, 0.732], [8.948, 4.054, 11.848], [7.809, 2.948, 5.797], [8.102, 11.916, 9.233], [2.118, 6.043, 1.274], [2.114, 0.885, 11.774], [13.907, 6.133, 5.37], [2.133, 2.537, 7.358], [9.05, 13.887, 2.028], [7.323, 5.715, 3.471], [6.335, 3.734, 13.933], [0.222, 9.387, 11.467], [5.935, 10.338, 12.355], [9.883, 10.39, 2.658], [8.96, 8.559, 8.325], [1.56, 1.476, 1.328], [0.432, 10.178, 1.393]], "Ge": [[7.265, 7.328, 11.32], [8.653, 2.977, 1.905], [3.725, 6.722, 9.907], [10.905, 13.792, 10.17], [8.376, 0.754, 8.401], [3.957, 12.731, 11.138]], "Se": [[8.125, 9.545, 11.723], [12.917, 10.384, 10.348], [9.958, 4.842, 2.023], [10.394, 12.327, 8.396], [3.644, 9.559, 5.176], [0.275, 14.248, 12.726], [5.03, 6.645, 3.43], [12.367, 6.09, 7.247], [6.855, 13.568, 8.041], [7.536, 10.314, 7.548], [13.696, 0.858, 3.326], [5.216, 10.977, 10.164], [1.637, 7.234, 3.333], [10.181, 0.787, 6.801], [5.377, 7.129, 1.106], [7.666, 9.42, 2.798], [4.331, 1.282, 4.295], [0.892, 5.444, 7.074], [3.659, 13.192, 0.201], [4.031, 8.976, 0.698], [12.712, 8.197, 13.585], [11.546, 4.739, 13.996], [5.67, 14.224, 11.965], [14.292, 12.155, 2.607], [4.956, 7.352, 11.916], [14.27, 8.479, 2.951], [2.498, 2.928, 14.161], [9.334, 7.699, 6.099], [4.8, 4.932, 8.763], [9.095, 0.677, 10.673], [1.305, 11.997, 4.365], [11.925, 3.857, 10.37], [2.969, 0.62, 6.104], [7.043, 2.653, 8.061], [7.137, 5.257, 5.863], [13.159, 4.238, 4.132], [0.133, 5.207, 0.282], [9.699, 12.481, 3.868], [13.771, 1.862, 1.209], [4.734, 7.948, 6.455], [2.157, 7.883, 14.31], [6.939, 12.672, 13.101], [4.227, 11.67, 5.983], [0.201, 10.896, 6.1], [2.022, 3.073, 3.083], [8.66, 6.229, 12.871], [7.853, 9.128, 0.437], [9.427, 10.987, 0.348], [5.719, 12.393, 0.79], [12.817, 5.299, 11.941], [9.816, 4.702, 9.691], [6.477, 3.628, 2.668], [11.246, 13.459, 1.033], [6.26, 14.512, 4.66], [2.729, 4.393, 5.994], [0.701, 2.487, 10.71], [12.812, 0.454, 9.513], [4.686, 2.01, 14.432], [2.807, 11.778, 13.057], [3.635, 2.987, 9.303], [9.715, 1.286, 3.203], [7.382, 6.809, 8.998], [10.177, 3.077, 6.284], [2.647, 14.061, 9.71], [5.623, 12.35, 4.108], [11.339, 12.571, 12.166], [1.686, 6.013, 10.942], [0.107, 7.463, 10.021], [12.532, 8.368, 7.575], [14.067, 12.689, 7.501], [8.001, 2.034, 14.369], [6.621, 3.504, 11.503], [3.289, 8.424, 8.326], [10.91, 14.503, 13.554], [12.838, 10.159, 0.293], [11.114, 9.202, 5.833], [1.749, 10.705, 10.06]]}}, "structure_relaxed_by_dft": {"cubic_cell_side_angstrom": 14.575, "positions_angstrom": {"As": [[13.945, 12.025, 10.114], [0.797, 1.563, 4.07], [13.02, 1.3, 11.93], [12.353, 6.927, 1.015], [9.271, 4.21, 11.781], [8.045, 3.147, 5.458], [8.194, 11.948, 9.035], [1.865, 6.69, 1.411], [1.646, 0.664, 12.465], [14.373, 5.001, 4.917], [2.268, 2.159, 7.819], [9.257, 13.542, 1.643], [7.202, 5.592, 3.037], [6.413, 3.795, 13.574], [14.27, 8.841, 10.953], [5.878, 10.29, 12.443], [9.964, 9.955, 2.484], [9.087, 8.494, 8.398], [1.817, 2.279, 0.755], [0.047, 10.59, 2.207]], "Ge": [[7.245, 7.257, 11.259], [8.283, 2.665, 1.898], [3.759, 6.739, 9.803], [10.784, 13.898, 9.885], [8.24, 0.782, 8.033], [4.056, 12.979, 11.655]], "Se": [[7.99, 9.534, 11.601], [12.57, 10.016, 9.727], [9.589, 4.503, 2.471], [10.424, 12.417, 8.08], [3.614, 9.703, 5.102], [14.249, 13.96, 12.856], [4.672, 6.579, 3.282], [12.625, 5.707, 6.477], [6.866, 13.471, 7.722], [7.58, 10.165, 7.562], [14.273, 0.524, 2.107], [4.941, 11.191, 10.416], [1.568, 7.673, 3.601], [10.171, 0.866, 6.604], [5.014, 7.285, 1.05], [7.606, 9.264, 2.874], [3.7, 0.412, 4.804], [1.528, 5.211, 6.667], [4.189, 13.605, 0.633], [3.898, 9.333, 0.78], [12.945, 8.707, 14.025], [11.558, 5.202, 14.046], [6.025, 14.196, 12.302], [13.658, 12.164, 3.797], [4.943, 7.191, 11.875], [13.984, 8.559, 3.313], [2.833, 4.076, 14.023], [9.574, 7.629, 6.173], [4.75, 4.935, 8.606], [8.972, 0.842, 10.302], [1.189, 12.362, 4.876], [12.322, 4.254, 10.557], [3.392, 0.098, 7.146], [6.814, 2.568, 7.484], [7.204, 5.39, 5.492], [13.545, 2.761, 5.095], [14.391, 5.629, 0.961], [10.101, 12.186, 3.447], [13.981, 2.385, 0.692], [4.609, 7.947, 6.281], [1.758, 8.633, 14.54], [7.12, 12.423, 13.336], [4.703, 11.633, 5.885], [0.992, 11.17, 6.868], [2.075, 3.276, 2.946], [8.747, 6.333, 12.845], [7.504, 8.854, 0.528], [9.454, 10.357, 0.168], [5.959, 12.246, 1.143], [12.968, 5.802, 12.165], [10.239, 5.021, 9.725], [6.116, 3.501, 2.489], [11.323, 14.204, 0.535], [5.939, 0.091, 4.361], [2.983, 3.502, 5.994], [0.49, 2.468, 11.372], [12.733, 0.634, 9.591], [4.394, 2.497, 13.2], [2.889, 12.315, 13.68], [3.8, 3.041, 9.596], [9.093, 0.806, 3.196], [7.515, 6.691, 8.952], [10.243, 3.217, 6.424], [2.561, 14.267, 10.386], [6.162, 12.263, 4.092], [10.829, 12.455, 11.792], [1.711, 6.104, 10.868], [0.179, 7.078, 9.375], [13.144, 7.935, 6.851], [14.365, 12.938, 7.939], [8.035, 2.061, 14.192], [6.98, 3.635, 11.228], [3.679, 8.663, 8.406], [10.176, 14.36, 13.098], [12.657, 10.649, 0.729], [11.32, 9.116, 5.787], [1.317, 10.63, 10.565]]}}, "run_times": ["melt and quench on a learned NEP in LAMMPS, and an anneal on PET-MAD-S 1.6, 6 runs (97 to 103 atoms): 1,059 to 1,240 s each on 4 vCPUs (AMD EPYC).", "r²SCAN+rVV10 relaxation in VASP, 6 runs (97 to 103 atoms): 717 to 1,673 s each on 16 vCPUs (AMD EPYC, Intel Xeon).", "r²SCAN response to a field in VASP, 4 runs (97 to 103 atoms): 935 to 3,895 s each on 16 vCPUs (AMD EPYC, Intel Xeon).", "r²SCAN+rVV10 force constants in VASP, 4 runs (97 to 103 atoms): 486 to 1,471 s each on 16 vCPUs (AMD EPYC, Intel Xeon).", "r²SCAN+rVV10 elastic constants in VASP, 6 runs (97 to 103 atoms): 593 to 1,098 s each on 16 vCPUs (AMD EPYC, Intel Xeon).", "HSE06 levels in VASP, 4 runs (97 to 103 atoms): 169 to 239 s each on 16 vCPUs (AMD EPYC, Intel Xeon).", "r²SCAN optical spectrum in VASP, 4 runs (97 to 103 atoms): 418 to 599 s each on 16 vCPUs (AMD EPYC, Intel Xeon)."]}